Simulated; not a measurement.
{"formula": "RbLiRhCl6", "space_group": "C2", "property": "refractive index and optical absorption", "method": {"name": "r²SCAN+rVV10 by independent particles, moved to HSE06's gap, without excitons, local fields, phonons or spin–orbit coupling", "program": "dft", "known_error": "Our tests don't cover a spectrum that fails its checks."}, "notes": ["Coordinates of k are in the reciprocal axes of the conventional cell.", "The remaining notes are on the crystal's structure and ground state.", "Without a U, the gap in r²SCAN+rVV10 of a compound with moments on an open d shell can be several times too narrow.", "r²SCAN+rVV10 can choose the wrong magnetic order, or give one to a crystal that really has none."], "caution": "Some of these results are doubtful; see the notes after them.", "structure": {"cell": {"a": 15.084, "b": 10.144, "c": 6.696, "beta": 111.4}, "sites": [["Rb", "2a", 0, 0, 0], ["Rb", "2b", 0, 0.4402, 0.5], ["Li", "4c", 0.225, 0.3026, 0.2654], ["Rh", "4c", 0.2306, 0.1408, 0.7859], ["Cl", "4c", 0.1197, 0.2555, 0.8943], ["Cl", "4c", 0.1332, 0.1724, 0.4212], ["Cl", "4c", 0.1481, 0.9457, 0.7596], ["Cl", "4c", 0.1558, 0.52, 0.2988], ["Cl", "4c", 0.1815, 0.6162, 0.8561], ["Cl", "4c", 0.1967, 0.8325, 0.2485]], "relaxed_in": "r²SCAN+rVV10", "starting_structure": "a calculated one from the Alexandria database"}, "values": {"refractive_index_at_589_nm": null, "onset_of_direct_absorption_at_1_per_μm_eV": null}, "ground_state": {"method": "r²SCAN+rVV10", "program": "dft", "energy_above_hull_meV_per_atom": 78, "magnetic_order": "ferromagnetic", "kind_of_order_is_decided_in_this_method": false}, "notes_on_the_results": {"notes": ["The unshifted direct gap is under 0.15 eV. The dipoles grow as one over that gap, and a shift doesn't shrink them, so the absorption near the edge can be far too high. So none of the figures in these notes is given as a value.", "Optical spectrum by independent particles, in the DFT code with r²SCAN+rVV10, without excitons, local fields, phonons or spin–orbit coupling. Every transition is moved up by 1.11 eV, which makes the least direct gap 1.21 eV, as in HSE06. The band gap in HSE06 is 1.17 eV, and without phonons nothing is absorbed between the two.", "The transition across r²SCAN+rVV10's least direct gap, at a point near k = (0.46, 0, −0.54), is forbidden or nearly so: its Kane energy 2|p|²/m is under 0.01 eV. No transition at that point up to 3.0 eV higher has a mean Kane energy of 1 eV.", "Averaged over polarisations, absorption reaches 1 per μm (10⁴ cm⁻¹) at 1.21 eV, which is 0.04 eV above the band gap of 1.17 eV, and 10 per μm at 1.32 eV. At 589 nm (2.10 eV) it is 10 per μm.", "The polarisations' onsets lie close together: their spread, from where one reaches 1 per μm to where all do, is 0.05 eV.", "Up to 8 eV, the mean ε₂, smoothed by 0.1 eV, has peaks of 9.8 at 1.4 eV, 1.1 at 3.7 eV, 4.0 at 4.8 eV and 6.4 at 6.3 eV.", "With the ions held, the mean permittivity is 5.55 in the static limit, for a long-wave index of 2.36 and a birefringence of 0.852. At 589 nm the mean refractive index is 1.46 (0.74 along b, 1.81 at 5° from c and 2.13 nearly perpendicular to the bc plane), with a birefringence of 1.392. That photon's energy lies above the direct gap, so the index there is the real part of a complex one, and can change fast with the wavelength. The mean index rises by 0.2627 from 656 to 486 nm, for an Abbe number of 1.8, which doesn't count, since the crystal absorbs at or near those wavelengths.", "Sunlight (AM1.5G) offers 41.3 mA/cm² above the band gap of 1.17 eV, of which a film 500 nm thick on a mirror, with no reflection at its front, absorbs 39.0. With only the radiative loss of a perfect absorber with that gap, the film's efficiency would be 31.6%.", "The shift exceeds the gap that it corrects, so the strength of the absorption near the edge is uncertain. In a magnet one shift for all transitions is crude, and those within an ion's own shell, which colour many such crystals, are missing.", "The remaining notes are on the crystal's structure and ground state.", "The crystal's relaxation began in space group P312 with 9 atoms in the primitive cell, and didn't keep that symmetry.", "The magnetic order is undecided, since the lowest states are too close to rank with confidence.", "The ground state leaves out spin–orbit coupling, which is strong on Rh, and can change or remove the moments, and with them the order and any gap."]}, "run_times": {"this_property": ["HSE06 single point with band energies (18 atoms, 3×3×3 k-mesh, bands at 7 k-points, spin-polarised): 1.7 min on 16 vCPUs (Intel Xeon).", "r²SCAN+rVV10 single point with independent-particle optics (18 atoms, 192 k-points, 168 bands, k·p interpolation between the k-points, spin-polarised): 3.9 min on 16 vCPUs (Intel Xeon).", "r²SCAN+rVV10 single point with independent-particle optics (18 atoms, 192 k-points, 1 k-point for the optics, 33 empty bands, spin-polarised): 3.2 min on 16 vCPUs (Intel Xeon).", "Together these used 2.4 vCPU-hours."]}}